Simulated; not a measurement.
{"material": "Al0.67Sc0.33N with Mg on 2.08% of the cation sites and Hf on 2.08% of the cation sites, stress-free", "wanted": "its permittivity, stiffness and piezoelectric constants", "series": ["Al0.67Sc0.33N with 1 Mg on cation sites and 1 X on cation sites, in a cell of 48 formula units, stress-free: the element X changes", "Al0.67Sc0.33N with 1 X on cation sites and 1 Hf on cation sites, in a cell of 48 formula units, stress-free: the element X changes", "Al0.67Sc0.33N with n Mg on cation sites and n Hf on cation sites, in a cell of 48 formula units, stress-free: the number n changes"], "method": "Plane-wave PAW DFT in our DFT code, at 0 K, in a neutral periodic cell of 48 formula units, Al30Sc16HfMgN48, with a smooth cutoff centred at 570 eV (510 in HSE06). Structures were searched with the learned potential PET-MAD, and relaxed on the forces of r²SCAN+rVV10. The cations are in one fixed quasi-random arrangement. The cell's a and c are relaxed, and it keeps its hexagonal shape. Values in r²SCAN, PBEsol, LDA and HSE06 are each relaxed again in that functional, on its own lattice. Gaps are between the last filled and the first empty level on four k-points that include Γ, after a search for lower electronic states. Optical permittivities and Born charges are by perturbation theory, on k-points that our DFT code refines. The ions' harmonic response, the stiffness and the Berry phases are by finite differences on the k-point (¼, ¼, ¼), and in HSE06 on those four points.", "definitions": "Permittivities are relative and at fixed strain, stiffnesses are at fixed field, and piezoelectric constants are the proper ones. All are those of one domain, with no part from moving walls, hopping defects or a change of phase. Axis 3 is c, from a cation to the anion that it bonds along c, and the tensors are averaged about it. d33f = e33/C33 and e31f = e31 − e33·C13/C33 are a clamped film's, kt² = e33²/(e33² + ε₀·ε33·C33), and the sound speed is the longitudinal one at open circuit. The effective polar frequency is that at which one vibration with all the Born charges' strength would give the ions' part of the permittivity. The shifts are means along axis 3, for a field or a strain along it, and linearity is tested only there. Coordinations are Hoppe's effective ones.", "known_errors": ["Mean errors of r²SCAN+rVV10 against measurements at room temperature, with marks that were set beforehand: undoped wurtzites' stiffness, 5% on 15 values (mark 10%); undoped wurtzites' piezoelectric constants, 17% on 6 values (mark 20%); undoped wurtzites' static permittivity, 8% on 5 values (mark 15%); AlScN's stiffness, 5% on 14 values (mark 10%) and 8% on 6 changes with doping (mark 50%); AlScN's piezoelectric constants e, 10% on 11 values (mark 20%) and 22% on 2 changes with doping (mark 50%); AlScN's piezoelectric constants d, 13% on 7 values (mark 30%); d33 in wurtzite alloys other than AlScN, 57% on 4 values (mark 30%), which misses; their gain in d33, 37% on 6 changes with doping (mark 50%); AlN alloys' coupling, 36% on 7 values (mark 30%) and 65% on 2 changes with doping (mark 50%), which misses; AlN alloys' sound speed, 6% on 5 values (mark 7%) and 20% on 3 changes with doping (mark 50%); AlN alloys' static permittivity, 19% on 8 values (mark 20%); wurtzites' optical permittivity, 12% on 11 values (mark 10%) and 37% on 5 changes with doping (mark 50%), which misses.", "For AlN and its alloys alone, the sizes were off by these amounts: static permittivity −35 to +15% (9 values); constants e −13 to +24% (14 values); constants d −22 to +28% (9 values); coupling −4 to +94% (7 values); stiffness −16 to +14% (19 values); optical permittivity −6 to −3% (3 values).", "Most alloys' measured values are films' or resonators', and laboratories differ by up to about half, so that error may not all be the method's. Strained films, GaN's piezoelectric constants and hosts other than AlN, GaN and ZnO weren't checked against measurements.", "Against denser k-meshes, in three alloys, the semilocal permittivities, stiffnesses and e33 moved by 0.2% at most, and the shears' e by under 2%.", "In 8 polar cells VASP, along our DFT code's patterns of shifts, differed on average by 12.6% in the ions' part of ε33, 1.2% in e33 and 0.3% in C33.", "In 12 nitride alloys, the standard deviation between two or three quasi-random arrangements was 0 to 8% in e33, 1 to 12% in d33f and 0 to 5% in ε33."], "phases": {"wurtzite": {"static_permittivity_33": {"r²SCAN+rVV10": 13.39, "r²SCAN": 13.33, "PBEsol": 14.45, "LDA": 14.34, "HSE06": 13.22}, "static_permittivity_11": {"r²SCAN+rVV10": 9.5, "r²SCAN": 9.54, "PBEsol": 10.06, "LDA": 9.88, "HSE06": 9.31}, "optical_permittivity_33": {"r²SCAN+rVV10": 5.28, "r²SCAN": 5.26, "PBEsol": 5.8, "LDA": 5.75, "HSE06": 5.02}, "optical_permittivity_11": {"r²SCAN+rVV10": 5.02, "r²SCAN": 5.0, "PBEsol": 5.46, "LDA": 5.42, "HSE06": 4.78}, "e33_C_per_m2": {"r²SCAN+rVV10": 2.62, "r²SCAN": 2.5, "PBEsol": 2.81, "LDA": 3.0, "HSE06": 2.62}, "e31_C_per_m2": {"r²SCAN+rVV10": -0.74, "r²SCAN": -0.7, "PBEsol": -0.77, "LDA": -0.82, "HSE06": -0.72}, "e15_C_per_m2": {"r²SCAN+rVV10": -0.23, "r²SCAN": -0.22, "PBEsol": -0.24, "LDA": -0.25, "HSE06": -0.22}, "d33_pm_per_V": {"r²SCAN+rVV10": 25.4, "r²SCAN": 22.8, "PBEsol": 34.8, "LDA": 39.6, "HSE06": 25.3}, "d31_pm_per_V": {"r²SCAN+rVV10": -9.1, "r²SCAN": -8.1, "PBEsol": -12.3, "LDA": -13.9, "HSE06": -9.0}, "d15_pm_per_V": {"r²SCAN+rVV10": -2.3, "r²SCAN": -2.2, "PBEsol": -2.4, "LDA": -2.4, "HSE06": -2.1}, "d33f_pm_per_V": {"r²SCAN+rVV10": 13.16, "r²SCAN": 12.29, "PBEsol": 16.12, "LDA": 17.11, "HSE06": 13.24}, "e31f_C_per_m2": {"r²SCAN+rVV10": -2.51, "r²SCAN": -2.31, "PBEsol": -2.91, "LDA": -3.25, "HSE06": -2.49}, "thickness_coupling_kt2_percent": {"r²SCAN+rVV10": 22.5, "r²SCAN": 20.7, "PBEsol": 26.1, "LDA": 28.8, "HSE06": 22.9}, "C33_GPa": {"r²SCAN+rVV10": 199, "r²SCAN": 203, "PBEsol": 174, "LDA": 175, "HSE06": 198}, "C11_GPa": {"r²SCAN+rVV10": 306, "r²SCAN": 305, "PBEsol": 290, "LDA": 304, "HSE06": 308}, "C12_GPa": {"r²SCAN+rVV10": 151, "r²SCAN": 147, "PBEsol": 149, "LDA": 159, "HSE06": 149}, "C13_GPa": {"r²SCAN+rVV10": 134, "r²SCAN": 131, "PBEsol": 132, "LDA": 142, "HSE06": 133}, "C44_GPa": {"r²SCAN+rVV10": 103, "r²SCAN": 102, "PBEsol": 97, "LDA": 102, "HSE06": 104}, "sound_speed_along_c_km_per_s": {"r²SCAN+rVV10": 8.48, "r²SCAN": 8.49, "PBEsol": 8.12, "LDA": 8.18, "HSE06": 8.48}, "gap_eV": {"r²SCAN+rVV10": 3.74, "r²SCAN": 3.78, "PBEsol": 3.25, "LDA": 3.19, "HSE06": 4.64}, "lattice_constants_A": {"r²SCAN+rVV10": [3.28, 4.993], "r²SCAN": [3.282, 5.014], "PBEsol": [3.287, 4.968], "LDA": [3.265, 4.91], "HSE06": [3.281, 4.994]}, "what_explains_them_in_r²SCAN+rVV10": {"c_over_a": 1.522, "mean_u": 0.3968, "least_and_most_buckling_of_a_column_A": [0.33, 0.62], "volume_per_cation_site_A3": 23.26, "density_g_per_cm3": 3.576, "by_element": {"Al": {"coordination": 4.0, "bond_A": 1.907, "bader_charge_e": 2.49, "born_charge_11_33_e": [2.64, 2.77], "shift_against_N_pm_per_MV_per_cm": 0.28, "shift_against_N_pm_per_percent_of_strain": 1.1}, "Sc": {"coordination": 4.0, "bond_A": 2.076, "bader_charge_e": 1.88, "born_charge_11_33_e": [2.99, 3.25], "shift_against_N_pm_per_MV_per_cm": 0.45, "shift_against_N_pm_per_percent_of_strain": 2.29}, "Mg": {"coordination": 4.0, "bond_A": 2.06, "bader_charge_e": 1.69, "born_charge_11_33_e": [1.83, 1.92], "shift_against_N_pm_per_MV_per_cm": 0.34, "shift_against_N_pm_per_percent_of_strain": 1.56}, "Hf": {"coordination": 4.2, "bond_A": 2.071, "bader_charge_e": 2.35, "born_charge_11_33_e": [3.66, 4.46], "shift_against_N_pm_per_MV_per_cm": 0.49, "shift_against_N_pm_per_percent_of_strain": 1.54}, "N": {"coordination": 3.8, "bond_A": 1.952, "bader_charge_e": -2.27, "born_charge_11_33_e": [-2.76, -2.95]}}, "largest_shear_stress_that_the_held_shape_leaves_GPa": 0.3, "effective_polar_frequency_11_33_per_cm": [609, 481], "ions'_part_of_the_permittivity_33": {"linear": 8.1, "between fields of ±1 MV/cm": 8.09}, "with_the_ions_clamped": {"e33_C_per_m2": -0.5, "C33_GPa": 357}, "ions'_part_of_e33_C_per_m2": {"linear": 3.12, "between strains of ±0.5%": 3.13}}}}, "changes": {"from": "AlN with Sc on 33.3% of the cation sites, stress-free", "the wurtzite phase's static permittivity along c": {"r²SCAN+rVV10": 0.46, "r²SCAN": 0.44, "PBEsol": 0.54, "LDA": 0.58, "HSE06": 0.44, "methods_agree_on_the_sign": "yes"}, "the wurtzite phase's e33, in C/m²": {"r²SCAN+rVV10": 0.1, "r²SCAN": 0.09, "PBEsol": 0.12, "LDA": 0.15, "HSE06": 0.09, "methods_agree_on_the_sign": "yes"}, "the wurtzite phase's d33 with its plane clamped, in pm/V": {"r²SCAN+rVV10": 1.1, "r²SCAN": 0.97, "PBEsol": 1.6, "LDA": 1.82, "HSE06": 1.07, "methods_agree_on_the_sign": "yes"}, "the wurtzite phase's thickness coupling kt², in %": {"r²SCAN+rVV10": 1.5, "r²SCAN": 1.4, "PBEsol": 2.1, "LDA": 2.4, "HSE06": 1.5, "methods_agree_on_the_sign": "yes"}, "the wurtzite phase's C33, in GPa": {"r²SCAN+rVV10": -10, "r²SCAN": -10, "PBEsol": -11, "LDA": -12, "HSE06": -10, "methods_agree_on_the_sign": "yes"}}, "r²SCAN+rVV10_structure_of_the_wurtzite_phase": {"cell_A": [[9.839, 0.0, 0.0], [0.0, 11.362, 0.0], [0.0, 0.0, 9.986]], "fractional_positions": {"Al": "0.9990 0.0095 0.0028; 0.1662 0.2438 0.0015; 0.9984 0.1599 0.2513; 0.9943 0.0054 0.5034; 0.1526 0.2534 0.5032; 0.9975 0.1630 0.7544; 0.1664 0.4123 0.7574; 0.1592 0.9256 0.2552; 0.9968 0.4996 0.5083; 0.9979 0.6731 0.7461; 0.1615 0.9220 0.7514; 0.3331 0.1694 0.2627; 0.5065 0.4088 0.2577; 0.5108 0.2489 0.4999; 0.3394 0.4962 0.0095; 0.5016 0.7475 0.9993; 0.5094 0.9204 0.2583; 0.5128 0.7515 0.5056; 0.5035 0.9130 0.7469; 0.8325 0.2443 0.0027; 0.6682 0.1610 0.2578; 0.6731 0.9967 0.5042; 0.8326 0.2401 0.5027; 0.6714 0.1576 0.7492; 0.6593 0.4985 0.0019; 0.8354 0.9217 0.2576; 0.6700 0.5059 0.5029; 0.8306 0.7511 0.5086; 0.6689 0.6740 0.7548; 0.8390 0.9218 0.7472", "Sc": "0.1606 0.4085 0.2391; 0.9968 0.4965 0.9879; 0.1633 0.7569 0.9991; 0.1588 0.7550 0.4930; 0.3338 0.9997 0.0047; 0.5017 0.2520 0.0012; 0.3364 0.9991 0.4840; 0.3297 0.1657 0.7331; 0.4994 0.4176 0.7426; 0.3390 0.6734 0.2419; 0.3314 0.4944 0.4855; 0.3340 0.6680 0.7460; 0.6700 0.9979 0.9967; 0.8297 0.4095 0.2566; 0.8336 0.7573 0.9907; 0.6697 0.6708 0.2437", "Mg": "0.9936 0.6712 0.2550", "Hf": "0.8304 0.4104 0.7348", "N": "0.9969 0.0023 0.1943; 0.1658 0.2291 0.1926; 0.9951 0.1665 0.4427; 0.1447 0.4116 0.4467; 0.0013 0.0045 0.6927; 0.1447 0.2561 0.6933; 0.9989 0.1723 0.9452; 0.1817 0.4074 0.9528; 0.9910 0.5000 0.1901; 0.1658 0.7666 0.2091; 0.9833 0.6584 0.4653; 0.1489 0.9302 0.4422; 0.0076 0.5040 0.7085; 0.1558 0.7603 0.7067; 0.9997 0.6665 0.9337; 0.1547 0.9319 0.9412; 0.3380 0.0038 0.2256; 0.5020 0.2444 0.2133; 0.3306 0.1864 0.4582; 0.5204 0.4110 0.4508; 0.3341 0.9855 0.6967; 0.5183 0.2420 0.6909; 0.3258 0.1706 0.9412; 0.4985 0.4257 0.9481; 0.3466 0.4887 0.2061; 0.5047 0.7692 0.1865; 0.3482 0.6752 0.4567; 0.5206 0.9099 0.4469; 0.3179 0.4918 0.6924; 0.5151 0.7544 0.6942; 0.3412 0.6586 0.9633; 0.4997 0.9031 0.9353; 0.6692 0.0024 0.2068; 0.8325 0.2338 0.1935; 0.6701 0.1612 0.4483; 0.8317 0.4111 0.4772; 0.6689 0.9966 0.6974; 0.8336 0.2312 0.6916; 0.6764 0.1697 0.9373; 0.8139 0.4055 0.9422; 0.6566 0.4910 0.1910; 0.8326 0.7689 0.1943; 0.6714 0.6669 0.4536; 0.8362 0.9172 0.4520; 0.6697 0.5169 0.6920; 0.8322 0.7557 0.7039; 0.6572 0.6589 0.9465; 0.8489 0.9307 0.9336"}}, "run_times": ["one phase's search with PET-MAD, and its r²SCAN+rVV10 relaxations in our DFT code, 2 runs (96 atoms): 185 to 234 s each on 8 vCPUs (Intel Xeon).", "r²SCAN+rVV10 relaxations and responses to fields and strains, for 1 phase, in our DFT code (96 atoms): 612 s on 16 vCPUs (AMD EPYC).", "the phases relaxed again in r²SCAN, in our DFT code, with steps from PET-MAD (96 atoms): 41 s on 8 vCPUs (AMD EPYC).", "r²SCAN relaxations and responses to fields and strains, for 1 phase, in our DFT code (96 atoms): 1,433 s on 16 vCPUs (Intel Xeon).", "the phases relaxed again in PBEsol, in our DFT code, with steps from PET-MAD (96 atoms): 56 s on 8 vCPUs (Intel Xeon).", "PBEsol relaxations and responses to fields and strains, for 1 phase, in our DFT code (96 atoms): 454 s on 16 vCPUs (Intel Xeon).", "the phases relaxed again in LDA, in our DFT code, with steps from PET-MAD (96 atoms): 56 s on 8 vCPUs (AMD EPYC).", "LDA relaxations and responses to fields and strains, for 1 phase, in our DFT code (96 atoms): 895 s on 16 vCPUs (Intel Xeon).", "HSE06 relaxations and responses to fields and strains, for 1 phase, in our DFT code (96 atoms): 5,535 s on 16 vCPUs (AMD EPYC)."]}